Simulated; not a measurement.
{"formula": "ZrCo6Zn5", "space_group": "Cmmm", "property": "magnetic ground state among collinear orders", "method": {"name": "r²SCAN", "program": "dft", "known_error": "On metals of V to Ni other than oxides and halides in our tests, it told rightly whether a magnet has a net moment or is an antiferromagnet in 82 of 96, made strong magnets' net moments 14% too large on average, and gave moments to 13 of 22 that have no magnetic order. Its competing phases and elements may have used any of our builds. Put on one zero, their energies agreed within 0.13 meV per atom in nine of ten, but about one magnetic run in fifty ended in another state."}, "notes": ["The moments are spins alone, and a site's is that within a sphere whose radius is about 0.4 of its atom's shortest bond.", "A label such as Co1 counts that element's sites, in the structure's order.", "r²SCAN puts the magnetic metals Cr, Fe and Co too low in energy beside many of their compounds, so one that has been made can seem unstable, most of all where that element is among its competing phases.", "Plain r²SCAN's moments in the antiferromagnetic metals that we tested were about right where the measured ones are large, but 1 to 2 μB too high where those are about 2 μB or less. Plain r²SCAN also gives moments, small or large, to many metals that have no magnetic order."], "caution": "Some of these results are doubtful; see the notes after them.", "values": {"magnetic_order": "antiferromagnetic", "kind_of_order_is_decided_in_this_method": true, "net_moment_μB_per_formula_unit": 0.0, "site_moments_μB": {"Co1": [1.15, -1.15], "Co2": [1.49, -1.49]}, "list_of_orders": [{"order": "spins opposed in none of the Co2–Co2 pairs at 2.71 Å, all at 2.81 Å, all of the Co1–Co1 pairs at 3.03 Å and none of the Co1–Co2 pairs at 3.97 Å", "energy_meV_per_magnetic_atom": -37}, {"order": "the ground state's order (spins opposed in all of the Co2–Co2 pairs at 2.71 Å, all at 2.81 Å, all of the Co1–Co1 pairs at 3.03 Å and all of the Co1–Co2 pairs at 3.97 Å)", "energy_meV_per_magnetic_atom": -34}, {"order": "spins opposed in all of the Co2–Co2 pairs at 2.71 Å, all at 2.81 Å, none of the Co1–Co1 pairs at 3.03 Å and all of the Co1–Co2 pairs at 3.97 Å", "energy_meV_per_magnetic_atom": -25}, {"order": "parallel spins", "energy_meV_per_magnetic_atom": 0}]}, "structure": {"cell": {"a": 4.169, "b": 12.508, "c": 5.832}, "sites": [["Zr", "2a", 0, 0, 0], ["Co", "4l", 0, 0.5, 0.2611], ["Co", "8n", 0, 0.1741, 0.2586], ["Zn", "2d", 0, 0, 0.5], ["Zn", "4i", 0, 0.3357, 0], ["Zn", "4j", 0, 0.3398, 0.5]], "relaxed_in": "r²SCAN", "starting_structure": "a guess, made by putting other elements into a known structure and scaling its cell"}, "ground_state": {"method": "r²SCAN", "program": "dft", "energy_above_hull_meV_per_atom": 147}, "notes_on_the_results": {"notes": ["By their coarse meshes of k-points, the list's energies can be several meV off.", "Spins are opposed in all of the Co1–Co1 pairs at 2.79 Å and in all of the Co2–Co2 pairs at 2.82 Å.", "This is the lowest state found from 34 collinear starts. The list's distances and energies, per Co, are from rougher runs with fewer k-points, on the structure relaxed from parallel spins. With the two compared states relaxed and with the full k-points, this state lies 50 meV per Co below parallel spins. The order that is lowest in the list ends 12.3 meV per Co above this one. The list leaves out further states, from −23 up."]}}